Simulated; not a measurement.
{"step": "Al(CH3CH(CH2)CH3)F2* → AlF2* + CH3CH(CH2)CH3*", "abbreviations": {"CH3CH(CH2)CH3": "isobutyl, C4H9"}, "face": "NiAl(100)", "about": "Part of a network of reactions for the thermal atomic layer deposition of NiAl on itself. The slab was cut from the crystal at rev-vdW-DF2's lattice (a = 2.881 Å), and is 8.6 Å thick, with its lowest 57% of atoms held and Al outermost. In rev-vdW-DF2 its surface energy is 26% above that of the lowest face that was tried, (110), at chemical potentials midway between those of the film's equilibria with its two neighbouring solids. In rev-vdW-DF2's tests of this slab with Cl, CO and an adatom, a finer k-mesh than the energies' moved an energy of adsorption by up to 0.02 eV (1.4%), a wider cell (where the site was the same) by 0.007 eV (0.4%), and more held layers by 0.03 eV (1.9%), where the percentages are of those energies' mean size.", "method": "Plane-wave PAW DFT in our DFT code. rev-vdW-DF2 made the structures and vibrations, from starts that learned potentials proposed, and r²SCAN+rVV10, optB88-vdW and RPBE are single points on those structures. optB88-vdW is close kin to rev-vdW-DF2, so their agreement shows little, and RPBE has no dispersion, so it binds large fragments too weakly. A star marks what is adsorbed. Each fragment is alone in its cell on a clean face, where a film that grows is crowded and rough. Energies are electronic, with no zero-point energy unless they say so. The slab is Al48Ni36, with its lowest 48 atoms held, in a cell of 1.00 nm² by 27.5 Å, with a dipole correction. Its k-mesh is 2×2 shifted for structures and 3×3 shifted for energies, which are extrapolated from a Gaussian smearing of 0.2 eV. Each energy had a search for lower electronic states. rev-vdW-DF2's also tested for a magnet, and the other methods have spin only where it found one. Wavenumbers are with the slab held still, so by the reduced mass the stretch of a bond to one of its atoms is too low, by up to about half where that atom is much the lighter. Reactants and products are each at their lowest found, and apart, from runs that aren't among those timed here. Free molecules and solids were relaxed in rev-vdW-DF2 too, in cells and meshes of their own, and each method has one cutoff for them and the slab. Atoms count as bonded within 1.22 times the sum of their covalent radii plus 0.1 Å, and hollows of different stacking aren't told apart.", "search": "The learned potential PET-MAD began 18 scans and 40 guesses with the bonds half made, and refined the lowest, which it also tried at 24 other places. Another learned potential climbed from 32 copies of the lowest tops. DFT tried 3 of the lowest paths, and a lower one may exist. Moves between sites and conformers are taken to be faster than the step. One calculator jumped between all these structures, which is the likely cause of any warning on its trajectory's energy.", "known_errors": ["Against 15 barriers of small molecules on Ru, Rh, Ir and NiAl, derived from measurements (three are those of functionals that match molecular beams, one of them RPBE), the mean absolute error was 0.41 eV (46% of the mean size) in rev-vdW-DF2, 0.50 (55%) in r²SCAN+rVV10, 0.35 (39%) in optB88-vdW and 0.16 (18%) in RPBE. On average rev-vdW-DF2 put the 7 from the gas 0.56 eV (77%) too low, the 5 splittings on the surface 0.29 eV (31%) too low and the 3 recombinations 0.28 eV (22%) too high. In rev-vdW-DF2, 29 differences between them of over 0.2 eV (0.87 on average) were 58% off, and 86% had the right sign. So rev-vdW-DF2 missed our pass mark (0.2 eV and 25%, with differences under 50% off and 85% right in sign). RPBE met it. Trends between faces are barely tested. No measured case had a halogen, a precursor or a large ligand, or was on Mo or a silicide.", "In all 26 whole reactions that were checked against tabulated enthalpies (of metal halides, carbonyls and RuO₄), all four methods put the way from the gaseous precursor to the film too far uphill, by a mean 1.6 to 1.9 eV a molecule (47% to 57% of the mean size). Their spread doesn't show this error, and how it's shared among the steps is unknown.", "A random 162 steps were searched again on PET-MAD alone, about three times as hard and from another seed. In rev-vdW-DF2 its top was over 0.1 eV lower (about 14% of a typical barrier) in 24, and that much higher in 11. Only 10 of the lower ones were converged saddles that lead to the products, and those were at most 0.5 eV lower.", "As a test of the program alone, VASP made r²SCAN+rVV10 single points on the same structures for 1099 steps of smaller fragments without spin. Its barriers differed from our DFT code's by a mean 0.004 eV (0.6% of their mean size), and by at most 0.03."], "outcome": "The top is a saddle that was converged on DFT's forces, with a negative curvature along its mode. DFT relaxations from its two sides gave the structures before and after it. Those could stop at 0.05 eV/Å, so either may be a shelf and no true minimum.", "top_above_the_reactants_eV": {"rev-vdW-DF2": 0.71, "r²SCAN+rVV10": 0.75, "optB88-vdW": 0.77, "RPBE": 0.87, "range": "0.16 eV, 21% of their mean size (0.06 eV without RPBE)"}, "top_above_the_free_molecule_eV": {"rev-vdW-DF2": -1.93, "r²SCAN+rVV10": -2.25, "optB88-vdW": -1.98, "RPBE": -0.87, "range": "1.38 eV, 79% of their mean size (0.32 eV without RPBE)", "signs": "agree"}, "reaction_energy_eV": {"rev-vdW-DF2": 0.07, "r²SCAN+rVV10": 0.18, "optB88-vdW": 0.11, "RPBE": 0.12, "range": "0.11 eV, 92% of their mean size (0.11 eV without RPBE)", "signs": "agree"}, "rates": {"about": "By transition-state theory, at kT/h over the highest in free energy of the top and the two sides, with no tunnelling, diffusion or count of equivalent paths. Where two fragments meet, a constant is per site, and is to be multiplied by both coverages. The adsorbate's atoms vibrate harmonically on a rigid slab, with imaginary modes and those under 50 cm⁻¹ raised to that, which understates the entropy of what is loosely bound.", "°C": [200, 300, 400], "forward": {"rev-vdW-DF2_zero_point_change_to_the_top_eV": -0.03, "rev-vdW-DF2_prefactor_over_the_top_at_300_°C_per_s": "3.5e+12", "log10_rate_constant_per_s": {"rev-vdW-DF2": [5.3, 6.6, 7.5], "r²SCAN+rVV10": [4.9, 6.3, 7.2], "optB88-vdW": [4.7, 6.1, 7.1], "RPBE": [3.6, 5.2, 6.3], "range": [1.7, 1.4, 1.2], "range_without_RPBE": [0.6, 0.5, 0.4]}}, "backward": {"rev-vdW-DF2_zero_point_change_to_the_top_eV": 0.02, "rev-vdW-DF2_prefactor_over_the_top_at_300_°C_per_s": "9.0e+11", "log10_rate_constant_per_s": {"rev-vdW-DF2": [5.0, 6.2, 7.1], "r²SCAN+rVV10": [5.7, 6.8, 7.6], "optB88-vdW": [4.7, 6.0, 6.9], "RPBE": [3.7, 5.2, 6.2], "range": [2.0, 1.6, 1.4], "range_without_RPBE": [1.0, 0.8, 0.7]}}, "from_the_gas": {"about": "Of an ideal gas that is trapped at every collision, and then either leaves or takes this step, on 15 sites a nm².", "collisions_per_site_and_s_at_10_Pa": [7300.0, 6600.0, 6100.0], "log10_chance_per_collision": {"rev-vdW-DF2": [0.0, 0.0, 0.0], "r²SCAN+rVV10": [0.0, 0.0, 0.0], "optB88-vdW": [0.0, 0.0, 0.0], "RPBE": [0.0, 0.0, -0.1], "range": [0.0, 0.0, 0.1], "range_without_RPBE": [0.0, 0.0, 0.0]}}}, "in_rev-vdW-DF2": {"apart": {"Al(CH3CH(CH2)CH3)F2*": "Al to 4 Al; F to 1 Al (×2)", "AlF2*": "Al to 4 Al; F to 1 Al", "CH3CH(CH2)CH3*": "C to 1 Al"}, "along_the_path": {"before": {"eV_against_the_top_on_the_structures_mesh": -0.01, "parting_Al1–C2_Å": 2.2, "bonded": "Al to 4 Al; C to 1 Al; F to 1 Al"}, "top": {"eV_against_the_top_on_the_structures_mesh": 0.0, "parting_Al1–C2_Å": 2.42, "bonded": "Al to 4 Al; C to 1 Al; F to 1 Al"}, "after": {"eV_against_the_top_on_the_structures_mesh": -0.11, "parting_Al1–C2_Å": 3.25, "bonded": "Al to 3 Al; C to 1 Al; F to 1 Al"}}, "at_the_top": {"bonds_to_the_slab_Å": {"Al1–Al(s)": [2.71, 2.71, 2.96, 3.04], "C2–Al(s)": [2.14], "F15–Al(s)": [1.84]}, "own_bonds_Å": {"Al1–C2": 2.42, "C2–C5": 1.55, "C5–C7": 1.53, "C5–C11": 1.53, "Al1–F15": 1.87, "Al1–F16": 1.68}, "bader_charge_e": -1.3, "bader_charges_e": {"Al1": 1.34, "C2": -0.79, "C5": 0.08, "C7": 0.01, "C11": 0.02, "F15": -0.97, "F16": -0.88}, "work_function_eV": {"clean": 4.22, "with_it": 4.4}, "largest_move_of_a_slab_atom_Å": 0.18, "wavenumbers_cm-1": "66i 50 60 70 88 113 148 155 167 190 219 249 257 297 378 391 402 413 508 528 773 809 886 912 944 971 1052 1130 1161 1173 1288 1315 1326 1361 1375 1403 1426 1444 1454 2785 2826 2833 2929 2937 2950 2994 3001 3020", "structure_Å": "Al1 0.00 0.00 2.01; C2 0.52 -2.35 2.30; H3 1.27 -3.15 2.12; H4 1.20 -1.62 2.79; C5 -0.46 -2.87 3.37; H6 -1.32 -2.19 3.45; C7 -1.00 -4.26 3.05; H8 -1.62 -4.25 2.13; H9 -1.67 -4.63 3.85; H10 -0.18 -4.99 2.92; C11 0.24 -2.89 4.74; H12 1.11 -3.57 4.72; H13 0.58 -1.89 5.02; H14 -0.45 -3.25 5.53; F15 -1.78 -0.54 1.80; F16 0.06 0.33 3.66; Al(s) -0.47 1.76 0.00; Al(s) 1.84 0.17 0.04; Al(s) -2.17 -0.68 0.00; Al(s) 0.28 -2.30 0.17"}}, "notes": ["No barrier was sought between the gas and its adsorbed state."], "run_times": ["a search for a fragment's poses with the learned potential PET-MAD (100 atoms): 643 s on 16 vCPUs (AMD EPYC).", "a search for a step's saddles with the learned potential PET-MAD (100 atoms): 1,928 s on 16 vCPUs (AMD EPYC).", "rev-vdW-DF2 search for a saddle and its ends in our DFT code, with the learned potential PET-MAD choosing the steps, 2 runs (100 atoms): 188 to 1,024 s each on 16 vCPUs (Intel Xeon).", "rev-vdW-DF2 relaxation of a slab in our DFT code (84 atoms): 53 s on 16 vCPUs (Intel Xeon).", "rev-vdW-DF2 single point on a slab in our DFT code, with a search for lower electronic states, 3 runs (84 to 100 atoms): 37 to 280 s each on 16 vCPUs (AMD EPYC, Intel Xeon).", "r²SCAN+rVV10 single point on a slab in our DFT code, with a search for lower electronic states, 2 runs (84 to 100 atoms): 130 to 500 s each on 16 vCPUs (AMD EPYC, Intel Xeon).", "optB88-vdW single point on a slab in our DFT code, with a search for lower electronic states, 2 runs (84 to 100 atoms): 73 to 78 s each on 16 vCPUs (Intel Xeon).", "RPBE single point on a slab in our DFT code, with a search for lower electronic states, 2 runs (84 to 100 atoms): 44 to 68 s each on 16 vCPUs (Intel Xeon).", "searches for saddles and their ends with a learned potential, and not DFT (100 atoms): 24 s on one shared H100.", "rev-vdW-DF2 force constants of an adsorbate by finite differences in our DFT code, 3 runs (100 atoms): 503 to 922 s each on 16 vCPUs (AMD EPYC, Intel Xeon)."]}